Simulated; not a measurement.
{"formula": "NbFe4Ag", "space_group": "F-43m", "property": "optical response and colour of a metal", "method": {"name": "r²SCAN", "program": "dft", "known_error": "In our tests on 21 metals, its reflectance near 633 nm missed the measured one by 4 percentage points in the median, but by 19 to 28 in copper, TiN and AuAl₂, and in an earlier test by 38 in VN."}, "notes": ["The spectrum is that of independent particles, without local fields or spin–orbit coupling. The free electrons' damping isn't calculated, but taken as 0.1 eV. The transitions between bands are smeared by 0.1 eV, and their lifetimes, which would smooth peaks and dips, are left out.", "A reflectance is a flat surface's at normal incidence, and the colour is that of its mirror reflection in daylight. They and ε are means over polarisations. The film is free-standing and has that mean ε, and the sunlight is AM1.5G. The sphere is far smaller than the wavelength, and a value for a range is a mean over photon energy. The dip is the lowest clear local minimum from 390 to 750 nm, and its place is only rough.", "These are the figures of the magnetic order that is given, and can change much with that order. The plasma energy and colour can be far off if the moments are false.", "The lowest plasmon is taken as the first energy at which ε₁ rises through zero with an ε₂ under 2, or under 5 if that zero is sharp. The strongest peak of energy loss can lie far higher. Over 8 eV ε₁ often grazes zero, so the plasmon can be many eV wide, and another zero could have counted. Its energy hasn't been tested against measurement.", "The remaining notes are on the crystal's structure and ground state.", "r²SCAN puts the magnetic metals Cr, Fe and Co too low in energy beside many of their compounds, so one that has been made can seem unstable, most of all where that element is among its competing phases.", "r²SCAN can give a metal moments that are too large, or that the real one lacks, and can choose the wrong order."], "values": {"unscreened_plasma_energy_of_free_electrons_eV": 3.48, "lowest_plasmon_eV": 12.92, "interband_onset_eV": null, "reflectance_percent": {"450 nm": 49, "550 nm": 60, "633 nm": 58, "650 nm": 58}, "permittivity_at_633_nm": {"ε1": -0.56, "ε2": 26}, "dip_in_reflectance": {"wavelength_nm": 460, "reflectance_percent": 49}, "interband_ε2": {"0.5 eV": 49, "0.75 eV": 68, "1 eV": 61, "1.25 eV": 40, "1.5 eV": 31, "2 eV": 26, "3 eV": 18, "5 eV": 8.8}, "plasmonic_quality_−ε1/ε2_at_633_nm": 0.02, "colour_CIELAB": {"L*": 81, "a*": -3, "b*": 8, "C*": 8}, "sunlight_absorbed_by_an_opaque_piece_percent": 39, "daylight_through_a_10_nm_film_percent": 19, "absorption_of_a_small_sphere_in_water_um2_per_um3": {"400 to 700 nm": 13, "700 to 1350 nm": 4.1}, "mean_interband_ε2_from_800_to_2500_nm": 51}, "structure": {"cell": {"a": 6.884}, "sites": [["Nb", "4a", 0, 0, 0], ["Fe", "16e", 0.6261, 0.6261, 0.6261], ["Ag", "4c", 0.25, 0.25, 0.25]], "relaxed_in": "r²SCAN", "starting_structure": "a calculated one from the Alexandria database"}, "ground_state": {"method": "r²SCAN", "program": "dft", "energy_above_hull_meV_per_atom": 131, "magnetic_order": "ferrimagnetic"}, "notes_on_the_results": {"notes": ["The mean ε₁ first rises through zero at 0.40 eV, but with an ε₂ of 58 that is too damped to count as a plasmon. The lowest zero that is sharp, or has little loss, is the plasmon at 12.92 eV.", "Up to 8 eV, the mean ε₂ of the transitions between bands has local peaks of 68 at 0.8 eV and 5.6 at 6.6 eV. It is already over 1 at 0.3 eV, the lowest energy that is looked at, so no onset is given. A clear window, in which it stays under 1 just above the plasmon, is looked for only where the plasmon lies under 5 eV.", "The absorption of a small sphere of it in water has no strong, clear peak between 0.5 and 5 eV, but rises to 59 μm² per μm³ by 5 eV. The sphere's plasmon needs ε₁ near −3.5 and a small ε₂."]}, "run_times": {"this_property": ["r²SCAN single point with independent-particle optics (6 atoms, 10×10×10 k-mesh, 105 bands, k·p interpolation between the k-points, spin-polarised): 2.5 min on 4 vCPUs (Intel Xeon)."]}}